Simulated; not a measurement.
{"formula": "CsRbUSe3", "space_group": "C2/c", "property": "electric field gradients and quadrupole couplings", "method": {"name": "r²SCAN+rVV10", "program": "dft", "known_error": "In our tests on 74 crystals, none a known magnet or with a U, 83 quadrupole couplings lay typically 10% from the measured ones, but small ones can be far off, and in four salts with nearly degenerate d orbitals Fe's Mössbauer splittings were mostly 1.6 to 3 times too large."}, "notes": ["The gradients are for atoms at rest. Vzz is the tensor's principal value of largest size. A coupling is the size of eQVzz/h, for the isotope's tabulated quadrupole moment Q (Stone, IAEA, INDC(NDS)-0833, 2021). A site's number counts its element's sites in the structure's order.", "Spin–orbit coupling is left out, which can move the gradients at and beside U. In our tests it moved some heavy elements' by next to nothing, and Bi's in Bi₂Se₃ by over half.", "The gradients are those of the magnetic state, whose order, uneven filling of the orbitals or slight distortion can give a site a gradient or an asymmetry that the structure's symmetry forbids. Where it makes a site's atoms differ, the largest is given. An NQR line leaves out the hyperfine field of that order, which would split it.", "The remaining notes are on the crystal's structure and ground state.", "A partly filled 5f shell has several states in r²SCAN, and a calculation can end in one that is up to 0.1 eV per atom above the lowest, with another gap and another ranking of the magnetic orders.", "The ground state's moments on uranium are the spins alone, without the orbital moments that spin–orbit coupling brings. The real moments on uranium, and their order, may be quite different, or they may vanish.", "r²SCAN puts the filled 5f levels of uranium too high and the empty ones too low, so the real gap may be much wider than r²SCAN's.", "With spin–orbit coupling a gap in r²SCAN+rVV10 is usually too narrow, so it needn't be nearer the real one than the gap without.", "r²SCAN+rVV10 can choose the wrong magnetic order, or give one to a crystal that really has none."], "caution": "The crystal's structure or ground state is in some doubt; see the notes after the results.", "values": {"sites": {"Cs": {"Vzz_1e21_V_per_m2": -3.76, "asymmetry": 0.21, "isotope": "133Cs", "quadrupole_coupling_size_MHz": 0.312, "highest_NQR_line_MHz": 0.066}, "Rb": {"Vzz_1e21_V_per_m2": 3.97, "asymmetry": 0.68, "Vzz_axis": "at 90° to its shortest bond (to Se)", "isotope": "87Rb", "quadrupole_coupling_size_MHz": 12.8, "highest_NQR_line_MHz": 6.88}, "U": {"Vzz_1e21_V_per_m2": null}, "Se1": {"Vzz_1e21_V_per_m2": -7.66, "asymmetry": 0.67}, "Se2": {"Vzz_1e21_V_per_m2": 1.39, "asymmetry": 0.6}}}, "structure": {"cell": {"a": 7.792, "b": 16.533, "c": 7.523, "beta": 106.79}, "sites": [["Cs", "4e", 0, 0.251, 0.25], ["Rb", "4e", 0, 0.5892, 0.25], ["U", "4e", 0, 0.9477, 0.25], ["Se", "4e", 0, 0.7867, 0.25], ["Se", "8f", 0.2175, 0.0543, 0.5074]], "relaxed_in": "r²SCAN+rVV10", "starting_structure": "a calculated one from the Alexandria database"}, "ground_state": {"method": "r²SCAN+rVV10", "program": "dft", "energy_above_hull_meV_per_atom": 82, "magnetic_order": "antiferromagnetic"}, "notes_on_the_results": {"notes": ["In 10²¹ V/m², Vzz comes out as +17.1 (asymmetry 0.15) at U. That isn't given as a value, since the f shell may be partly filled, and this calculation can't be relied on for which of its orbitals are filled.", "The remaining notes are on the crystal's structure and ground state.", "The ground state's band edges weren't searched for again with spin–orbit coupling, so its gap with that may be too wide."]}, "run_times": {"this_property": ["r²SCAN+rVV10 single point with electric field gradients, with its SCF unconverged (24 atoms, 48 k-points, spin-polarised): 20 min on 16 vCPUs (Intel Xeon).", "r²SCAN+rVV10 single point with electric field gradients (24 atoms, 48 k-points, spin-polarised): 20 min on 32 vCPUs (Intel Xeon).", "Together these used 16 vCPU-hours."]}}